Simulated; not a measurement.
{"material": "amorphous Ti₀.₈Hf₀.₂O₂ on monolayer WSe₂", "family": "amorphous insulators on monolayer channels", "design": {"channel": "WSe2", "host": "Ti", "guest": "Hf", "share": 0.2, "nitrogen": 0}, "what": "one periodic stack of amorphous Ti₀.₈Hf₀.₂O₂ and monolayer WSe₂, with two interfaces", "formula": "Hf8Ti32W12H8O84Se24", "method": "A stack is periodic, with one perfect trigonal prismatic sheet of 12 formula units between the two faces of a film of the insulator. The film was melted and quenched alone by the learned potential PET-MAD, with every mass set to 25 u, and four hydrogens on each face, which extra anions balance (two H₂O in an oxide). Restraints kept it within 21 Å, the anions apart, and each hydrogen on an anion near its face. That potential, with D3's dispersion, laid the sheet on the film and set the stack's height. Then r²SCAN+rVV10 relaxed its atoms for up to about eight steps at Γ, and r²SCAN at one other k-point lined up the sheet and the film's middle by the potentials at their atoms. The insulator's edges are medians over 6 cells of the glass alone, which PET-MAD quenched and r²SCAN relaxed. They are from PBE0 with 1/ε∞ of exact exchange, in one snapshot of PET-MAD's zero-point and 300 K vibrations. The sheet is cut from the 2H crystal, as r²SCAN+rVV10 relaxes that. Its edges are the free sheet's in HSE06, each moved as spin–orbit coupling moves r²SCAN's. The code is our DFT code, but for the crystal, the spin–orbit shifts and the glass's ε∞, which are VASP's.", "check_against_measurements": {"summary": "This method failed its check, against 20 barriers for holes by photoemission on MoS₂ and WS₂ of one or more layers. A change of insulator was 1.31 eV off (root mean square), where 0.5 was allowed and predicting no change gives 1.28. The values were 1.0 eV off, and the worst, one each of TiO₂ and ZnO, 2.5 eV. Three changes of channel on silica were 0.95 eV off, against 0.57. Six conduction edges by internal photoemission were from 0.4 eV too low to 1.4 eV too high. These figures are from before hydrogen was tethered to the anions in the melt. The channel's gap, which the barrier for electrons subtracts, is unchecked, as are the density, the permittivity and the bonds.", "properties": {}}, "caveats": ["The barriers rest on the dipoles of the film's faces, which the potential and the assumed amount of hydrogen set, and the standard errors leave that out. The potential feels no long-range field, and nothing keeps a film unpolarised. So a stack's barriers are for the film's middle, between faces whose own can differ by 2 eV. An insulator that is grown on a sheet may meet it quite differently, and its screening of the sheet's gap isn't included.", "A stack has a gap if r²SCAN gives it over 0.3 eV at its one k-point. The others are averaged in, and the mean is unsound if they are the majority.", "By our own rule, a cell is partly crystallised if its cations' strongest Bragg peak is over half a perfect crystal's. Glassy ones have 0.15 to 0.4 of it, and some lie between.", "The hybrid's gaps of these glasses can miss those of real films by about 2 eV either way. Silica's is 9.9 eV against a measured 8.9 (Afanas'ev and Stesmans, 2000).", "The quick quench leaves defects in some films, such as molecules of water, or silicon with under four anions."], "this_stack": {"electron_barrier_ev": -0.507, "hole_barrier_ev": 3.55, "r2scan_gap_at_one_k_point_ev": 0.793}, "mean_of_all_stacks": {"electron_barrier_ev": -0.067, "hole_barrier_ev": 3.11, "percent_with_a_gap": 100.0}, "partly_crystallised": false, "strongest_bragg_peak_of_the_cations": 0.243, "closest_pair_across_without_hydrogen": {"atoms": "Se–O", "angstrom": 2.98}, "hydrogens_on_no_anion": 0, "oxygens_with_two_or_more_hydrogens": 0, "quench_ps": 14.7, "structure_from_learned_potential": {"lattice_angstrom": [[11.424, 0.0, 0.0], [-5.712, 9.894, 0.0], [0.0, 0.0, 26.213]], "sites_fractional": [["W", 0.179, 0.6681, 0.0724], ["Se", 0.8451, 0.3351, 0.0093], ["Se", 0.8454, 0.3334, 0.1364], ["W", 0.3457, 0.0016, 0.0723], ["Se", 0.0116, 0.6674, 0.0093], ["Se", 0.0129, 0.6699, 0.136], ["W", 0.179, 0.1688, 0.072], ["Se", 0.8449, 0.8343, 0.0084], ["Se", 0.8458, 0.8376, 0.1345], ["W", 0.3456, 0.5018, 0.0724], ["Se", 0.0132, 0.1694, 0.0082], ["Se", 0.0116, 0.1678, 0.1353], ["W", 0.512, 0.8347, 0.072], ["Se", 0.1791, 0.5015, 0.0088], ["Se", 0.1786, 0.5014, 0.1358], ["W", 0.5125, 0.3345, 0.0731], ["Se", 0.1795, 0.002, 0.0086], ["Se", 0.1786, 0.0022, 0.1355], ["W", 0.6788, 0.6688, 0.0726], ["Se", 0.3477, 0.3356, 0.0093], ["Se", 0.3451, 0.3351, 0.1359], ["W", 0.8452, 0.0028, 0.0712], ["Se", 0.5125, 0.6676, 0.0087], ["Se", 0.5123, 0.6688, 0.1359], ["W", 0.6785, 0.1677, 0.0726], ["Se", 0.3452, 0.8347, 0.0087], ["Se", 0.3457, 0.8348, 0.1357], ["W", 0.8464, 0.5012, 0.0735], ["Se", 0.5125, 0.1687, 0.0092], ["Se", 0.5119, 0.1674, 0.1363], ["W", 0.0125, 0.8358, 0.072], ["Se", 0.6807, 0.5011, 0.0108], ["Se", 0.6789, 0.5025, 0.1364], ["W", 0.0121, 0.3347, 0.0723], ["Se", 0.6777, 0.0018, 0.0082], ["Se", 0.679, 0.0009, 0.1356], ["O", 0.5607, 0.6, 0.2842], ["O", 0.4276, 0.0578, 0.4595], ["O", 0.7781, 0.1051, 0.7483], ["O", 0.7469, 0.5883, 0.472], ["Ti", 0.4307, 0.2095, 0.7494], ["O", 0.5179, 0.1075, 0.7627], ["O", 0.5942, 0.5003, 0.9059], ["O", 0.6513, 0.8367, 0.3415], ["Ti", 0.7317, 0.6383, 0.2954], ["Ti", 0.8246, 0.1523, 0.4655], ["Ti", 0.7306, 0.6802, 0.6121], ["O", 0.0716, 0.8639, 0.6873], ["Hf", 0.7725, 0.422, 0.6884], ["Ti", 0.5167, 0.3973, 0.394], ["O", 0.367, 0.6696, 0.6054], ["O", 0.1725, 0.4605, 0.663], ["O", 0.1208, 0.6329, 0.6023], ["O", 0.1907, 0.1077, 0.6443], ["O", 0.5039, 0.7413, 0.4196], ["O", 0.9183, 0.5956, 0.4106], ["O", 0.6564, 0.2221, 0.2694], ["O", 0.9067, 0.7414, 0.5987], ["O", 0.6845, 0.904, 0.8011], ["O", 0.2436, 0.0822, 0.7512], ["O", 0.3809, 0.4563, 0.386], ["Ti", 0.2402, 0.7006, 0.361], ["Ti", 0.3628, 0.1663, 0.4868], ["O", 0.8018, 0.8581, 0.4293], ["O", 0.8766, 0.7192, 0.343], ["O", 0.8025, 0.0334, 0.663], ["O", 0.9298, 0.9547, 0.7408], ["Ti", 0.634, 0.046, 0.7922], ["Ti", 0.1156, 0.467, 0.5899], ["O", 0.9266, 0.092, 0.4943], ["O", 0.3795, 0.597, 0.7387], ["O", 0.7087, 0.0945, 0.5752], ["Hf", 0.257, 0.3145, 0.6556], ["O", 0.9974, 0.5685, 0.4905], ["Hf", 0.5403, 0.0276, 0.5181], ["O", 0.3904, 0.8636, 0.3477], ["Ti", 0.4182, 0.5497, 0.5774], ["Ti", 0.3193, 0.6215, 0.6776], ["O", 0.8821, 0.1846, 0.2922], ["O", 0.6569, 0.3651, 0.4119], ["Hf", 0.5111, 0.7215, 0.7921], ["Ti", 0.2135, 0.3059, 0.4083], ["Ti", 0.0984, 0.0237, 0.709], ["O", 0.5049, 0.3221, 0.3341], ["Ti", 0.2839, 0.7759, 0.5668], ["O", 0.9913, 0.8311, 0.4577], ["O", 0.2469, 0.3945, 0.5827], ["O", 0.98, 0.3689, 0.5399], ["O", 0.8227, 0.7254, 0.2373], ["O", 0.2327, 0.8915, 0.6071], ["Ti", 0.3327, 0.08, 0.619], ["O", 0.4571, 0.8713, 0.7784], ["O", 0.2839, 0.761, 0.6947], ["O", 0.2768, 0.3241, 0.8843], ["Ti", 0.8113, 0.697, 0.4189], ["O", 0.8715, 0.3399, 0.7185], ["O", 0.8183, 0.1013, 0.3956], ["O", 0.4115, 0.8194, 0.5031], ["Ti", 0.3843, 0.9956, 0.3838], ["O", 0.4242, 0.2748, 0.817], ["O", 0.3697, 0.3316, 0.7175], ["O", 0.1013, 0.3235, 0.3619], ["O", 0.6045, 0.3757, 0.7314], ["O", 0.7561, 0.4919, 0.2978], ["O", 0.4597, 0.5984, 0.5117], ["Ti", 0.0851, 0.4649, 0.4763], ["O", 0.6428, 0.7482, 0.7236], ["Ti", 0.6501, 0.2839, 0.3345], ["O", 0.9318, 0.3071, 0.6256], ["O", 0.3572, 0.2502, 0.4268], ["O", 0.8506, 0.372, 0.3468], ["O", 0.2126, 0.8311, 0.4089], ["O", 0.1766, 0.3666, 0.4643], ["O", 0.4157, 0.2883, 0.6163], ["O", 0.4071, 0.0747, 0.6785], ["Ti", 0.0231, 0.014, 0.4658], ["O", 0.4298, 0.5251, 0.6535], ["Ti", 0.3807, 0.6687, 0.4716], ["O", 0.0716, 0.2084, 0.6958], ["O", 0.6671, 0.8013, 0.6062], ["O", 0.558, 0.558, 0.7921], ["Ti", 0.5613, 0.3537, 0.57], ["O", 0.5519, 0.9215, 0.6829], ["Ti", 0.6414, 0.9444, 0.6208], ["O", 0.2124, 0.6084, 0.4303], ["Ti", 0.9129, 0.2184, 0.6894], ["O", 0.6907, 0.3062, 0.6274], ["O", 0.3102, 0.6119, 0.3295], ["O", 0.7212, 0.2256, 0.5003], ["Hf", 0.5425, 0.5235, 0.7166], ["O", 0.488, 0.3423, 0.5097], ["O", 0.9437, 0.5907, 0.6735], ["O", 0.4506, 0.134, 0.5561], ["Hf", 0.4534, 0.464, 0.8566], ["O", 0.2971, 0.0569, 0.3458], ["O", 0.6728, 0.1239, 0.8541], ["Ti", 0.4171, 0.9269, 0.7148], ["O", 0.2174, 0.5734, 0.5284], ["Ti", 0.0921, 0.7463, 0.4608], ["O", 0.1936, 0.8119, 0.5165], ["O", 0.4731, 0.9185, 0.586], ["O", 0.9222, 0.3399, 0.4401], ["O", 0.5922, 0.5373, 0.5775], ["O", 0.5654, 0.1243, 0.3651], ["O", 0.092, 0.1122, 0.4121], ["Ti", 0.7658, 0.9285, 0.7319], ["O", 0.1856, 0.0818, 0.5032], ["Ti", 0.7984, 0.2863, 0.5749], ["O", 0.7494, 0.4181, 0.547], ["Ti", 0.043, 0.7393, 0.6373], ["O", 0.706, 0.5796, 0.6697], ["O", 0.4349, 0.6276, 0.8566], ["Hf", 0.7966, 0.4386, 0.4696], ["O", 0.6391, 0.592, 0.3805], ["Ti", 0.9235, 0.2577, 0.3545], ["Hf", 0.4895, 0.6403, 0.3469], ["Ti", 0.685, 0.904, 0.4034], ["O", 0.0859, 0.6439, 0.3219], ["Ti", 0.9148, 0.5697, 0.3412], ["O", 0.6541, 0.9913, 0.4663], ["H", 0.9183, 0.7584, 0.2362], ["H", 0.3492, 0.1482, 0.3323], ["H", 0.6987, 0.2954, 0.2453], ["H", 0.7983, 0.1709, 0.277], ["H", 0.7559, 0.1485, 0.8716], ["H", 0.34, 0.2082, 0.8325], ["H", 0.6867, 0.5696, 0.9018], ["H", 0.2085, 0.3296, 0.9036]]}, "structure_after_r2scan": {"lattice_angstrom": [[11.424, 0.0, 0.0], [-5.712, 9.894, 0.0], [0.0, 0.0, 26.213]], "sites_fractional": [["W", 0.2042, 0.7679, 0.0918], ["Se", 0.8709, 0.4344, 0.028], ["Se", 0.8704, 0.4342, 0.1555], ["W", 0.3706, 0.1006, 0.0915], ["Se", 0.0377, 0.7678, 0.0281], ["Se", 0.0373, 0.7678, 0.1555], ["W", 0.2042, 0.268, 0.0912], ["Se", 0.871, 0.9346, 0.0276], ["Se", 0.8706, 0.9358, 0.1552], ["W", 0.3712, 0.6013, 0.0916], ["Se", 0.0379, 0.2686, 0.0276], ["Se", 0.0377, 0.2675, 0.1553], ["W", 0.537, 0.9337, 0.0916], ["Se", 0.2042, 0.6014, 0.0281], ["Se", 0.2046, 0.6011, 0.1555], ["W", 0.536, 0.4335, 0.0907], ["Se", 0.2039, 0.1007, 0.0278], ["Se", 0.2039, 0.1013, 0.1552], ["W", 0.7042, 0.7687, 0.0916], ["Se", 0.37, 0.4348, 0.0272], ["Se", 0.3708, 0.4342, 0.1551], ["W", 0.8716, 0.1016, 0.0911], ["Se", 0.5374, 0.7678, 0.0278], ["Se", 0.5378, 0.7678, 0.1558], ["W", 0.7036, 0.2678, 0.0914], ["Se", 0.3705, 0.9338, 0.0279], ["Se", 0.3711, 0.9346, 0.1555], ["W", 0.871, 0.601, 0.0917], ["Se", 0.5368, 0.2667, 0.0274], ["Se", 0.5365, 0.2684, 0.1548], ["W", 0.0369, 0.9345, 0.0916], ["Se", 0.705, 0.6019, 0.0281], ["Se", 0.7017, 0.5993, 0.1543], ["W", 0.0376, 0.4343, 0.0917], ["Se", 0.7036, 0.1009, 0.0278], ["Se", 0.7046, 0.1008, 0.1547], ["O", 0.5484, 0.5696, 0.2792], ["O", 0.4234, 0.0321, 0.4529], ["O", 0.7692, 0.0741, 0.7416], ["O", 0.7382, 0.5582, 0.4645], ["Ti", 0.4238, 0.1813, 0.7461], ["O", 0.5074, 0.0742, 0.7558], ["O", 0.5902, 0.474, 0.9057], ["O", 0.6425, 0.8089, 0.3353], ["Ti", 0.7215, 0.6188, 0.2947], ["Ti", 0.8193, 0.1273, 0.4579], ["Ti", 0.7209, 0.6486, 0.6074], ["O", 0.0677, 0.8352, 0.6816], ["Hf", 0.7632, 0.3917, 0.6834], ["Ti", 0.5125, 0.3729, 0.3864], ["O", 0.3569, 0.6391, 0.6003], ["O", 0.1648, 0.4306, 0.6584], ["O", 0.1116, 0.6021, 0.5971], ["O", 0.184, 0.0779, 0.6388], ["O", 0.4965, 0.7127, 0.4139], ["O", 0.9165, 0.5685, 0.4051], ["O", 0.6573, 0.2007, 0.2642], ["O", 0.8969, 0.7083, 0.5941], ["O", 0.678, 0.874, 0.7949], ["O", 0.2378, 0.0523, 0.7452], ["O", 0.3752, 0.4289, 0.3791], ["Ti", 0.2329, 0.6767, 0.3554], ["Ti", 0.3565, 0.1399, 0.4794], ["O", 0.7969, 0.8343, 0.4233], ["O", 0.8756, 0.6977, 0.3421], ["O", 0.7941, 0.0048, 0.6561], ["O", 0.9224, 0.925, 0.7342], ["Ti", 0.6248, 0.0134, 0.7863], ["Ti", 0.1067, 0.4357, 0.5856], ["O", 0.9224, 0.0681, 0.4868], ["O", 0.3742, 0.5664, 0.7336], ["O", 0.7019, 0.066, 0.5689], ["Hf", 0.2503, 0.2842, 0.6501], ["O", 0.9891, 0.5405, 0.4857], ["Hf", 0.5339, 0.9999, 0.5113], ["O", 0.3887, 0.8371, 0.3429], ["Ti", 0.4105, 0.5218, 0.572], ["Ti", 0.3121, 0.5916, 0.6729], ["O", 0.8733, 0.1566, 0.2841], ["O", 0.6539, 0.3415, 0.404], ["Hf", 0.5048, 0.6904, 0.7882], ["Ti", 0.2069, 0.2789, 0.4006], ["Ti", 0.0921, 0.9938, 0.7034], ["O", 0.5024, 0.2983, 0.3268], ["Ti", 0.2752, 0.7462, 0.5609], ["O", 0.9853, 0.8034, 0.4518], ["O", 0.2383, 0.3662, 0.5775], ["O", 0.9728, 0.3401, 0.5337], ["O", 0.8258, 0.7527, 0.2498], ["O", 0.2239, 0.861, 0.6003], ["Ti", 0.3258, 0.0504, 0.6124], ["O", 0.4499, 0.84, 0.7722], ["O", 0.2751, 0.7301, 0.6891], ["O", 0.2762, 0.3006, 0.876], ["Ti", 0.8101, 0.6752, 0.413], ["O", 0.8622, 0.3087, 0.7117], ["O", 0.8118, 0.0755, 0.3882], ["O", 0.4067, 0.7919, 0.4967], ["Ti", 0.3823, 0.9719, 0.3768], ["O", 0.4238, 0.2481, 0.8125], ["O", 0.3608, 0.3019, 0.7123], ["O", 0.0934, 0.2941, 0.3547], ["O", 0.5944, 0.3434, 0.7258], ["O", 0.7578, 0.4783, 0.291], ["O", 0.4506, 0.5696, 0.5063], ["Ti", 0.0772, 0.438, 0.4712], ["O", 0.6355, 0.7184, 0.7172], ["Ti", 0.6472, 0.259, 0.3288], ["O", 0.9288, 0.2799, 0.6191], ["O", 0.3531, 0.2224, 0.419], ["O", 0.8479, 0.3486, 0.3405], ["O", 0.208, 0.81, 0.4025], ["O", 0.1727, 0.3436, 0.4562], ["O", 0.4075, 0.2577, 0.6104], ["O", 0.4, 0.0404, 0.6704], ["Ti", 0.0171, 0.9877, 0.4591], ["O", 0.4223, 0.4961, 0.6481], ["Ti", 0.3723, 0.6405, 0.4656], ["O", 0.0635, 0.177, 0.6895], ["O", 0.6551, 0.7684, 0.6009], ["O", 0.5524, 0.5296, 0.7874], ["Ti", 0.5529, 0.3237, 0.5632], ["O", 0.5431, 0.8889, 0.6767], ["Ti", 0.6324, 0.9143, 0.615], ["O", 0.2019, 0.5865, 0.4255], ["Ti", 0.9042, 0.1869, 0.6837], ["O", 0.6874, 0.2783, 0.622], ["O", 0.2961, 0.5812, 0.3248], ["O", 0.7152, 0.1975, 0.4938], ["Hf", 0.5328, 0.4934, 0.7124], ["O", 0.478, 0.3154, 0.5033], ["O", 0.9348, 0.5615, 0.6691], ["O", 0.446, 0.1072, 0.5495], ["Hf", 0.458, 0.4411, 0.8553], ["O", 0.2965, 0.0297, 0.3359], ["O", 0.6561, 0.0866, 0.8483], ["Ti", 0.4091, 0.8965, 0.709], ["O", 0.2097, 0.545, 0.523], ["Ti", 0.0865, 0.7175, 0.4534], ["O", 0.1877, 0.7815, 0.5097], ["O", 0.4659, 0.8892, 0.5795], ["O", 0.9166, 0.3143, 0.4337], ["O", 0.5835, 0.5069, 0.5721], ["O", 0.5636, 0.099, 0.3596], ["O", 0.0873, 0.084, 0.4052], ["Ti", 0.7575, 0.8977, 0.7264], ["O", 0.1794, 0.0545, 0.4963], ["Ti", 0.7919, 0.2566, 0.5687], ["O", 0.7383, 0.3867, 0.5403], ["Ti", 0.0348, 0.7075, 0.6322], ["O", 0.696, 0.5483, 0.6648], ["O", 0.4363, 0.6025, 0.8533], ["Hf", 0.7908, 0.4124, 0.4629], ["O", 0.6346, 0.5696, 0.3721], ["Ti", 0.916, 0.2302, 0.346], ["Hf", 0.478, 0.6136, 0.3404], ["Ti", 0.6778, 0.8773, 0.3969], ["O", 0.083, 0.6274, 0.315], ["Ti", 0.9115, 0.5482, 0.3347], ["O", 0.6476, 0.9654, 0.4592], ["H", 0.9166, 0.8174, 0.2598], ["H", 0.348, 0.1215, 0.3226], ["H", 0.6887, 0.2713, 0.2388], ["H", 0.7915, 0.1487, 0.2684], ["H", 0.7213, 0.1034, 0.8745], ["H", 0.3404, 0.1872, 0.8304], ["H", 0.6417, 0.5154, 0.9357], ["H", 0.2091, 0.2913, 0.9001]]}, "definitions": "The barrier for holes is the channel's valence edge less the insulator's, and that for electrons is the insulator's conduction edge less the channel's. By our own rule, the glass's valence edge passes over one filled level for every 20 anions, which in oxides usually puts it 0.2 to 0.7 eV under the highest, and with nitrogen can put it further. Its conduction edge passes over up to as many empty levels that are spread over fewer than ten atoms.", "run_times": ["r²SCAN and HSE06 on the channel in our DFT code, 2 runs (3 to 12 atoms): 24 to 45 s each on 16 vCPUs (AMD EPYC, Intel Xeon).", "melt, quench and vibrations of the glass with PET-MAD, 6 runs (105 atoms): 1,801 to 2,863 s each on 4 vCPUs (AMD EPYC).", "r²SCAN relaxation of the glass in our DFT code, 6 runs (105 atoms): 238 to 705 s each on 16 vCPUs (AMD EPYC, Intel Xeon).", "levels of the glass in our DFT code, once with HSE06 and twice with dielectric-dependent PBE0, 6 runs (105 atoms): 349 to 1,155 s each on 16 vCPUs (AMD EPYC, Intel Xeon).", "melt and quench of the film with PET-MAD, 16 runs (132 atoms): 1,188 to 2,340 s each on 4 vCPUs (AMD EPYC, Intel Xeon).", "relaxation of the sheet on the film with PET-MAD and D3, 16 runs (168 atoms): 568 to 807 s each on 4 vCPUs (AMD EPYC).", "r²SCAN+rVV10 relaxation of the stack in our DFT code, 16 runs (168 atoms): 85 to 200 s each on 16 vCPUs (AMD EPYC, Intel Xeon)."]}